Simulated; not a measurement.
{"formula": "Ba2PuO5(OH)", "space_group": "P1", "property": "magnetic ground state among collinear orders", "method": {"name": "r²SCAN+U (U = 1 eV on Pu)", "program": "dft", "known_error": "Our tests don't give its error for the magnetic order of a compound of Np or Pu, and it can choose the wrong order, or give one to a crystal that really has none."}, "notes": ["The moments are spins alone, and a site's is that within a sphere whose radius is about 0.4 of its atom's shortest bond.", "A label such as O2 counts that element's sites, in the structure's order.", "The values with spin–orbit coupling rest on a further run, with no atom moved and the spins started along c. All the others leave it out. A small change in an actinide's spin doesn't show that the coupling matters little.", "The moments on plutonium are the spins alone, without the orbital moment, which opposes the spin and is usually as large or larger. The real moments on plutonium, and their order, may be quite different, or they may vanish.", "With spin–orbit coupling a gap in r²SCAN+U is usually too narrow, so it needn't be nearer the real one than the gap without."], "caution": "Some of these results are doubtful; see the notes after them.", "structure": {"cell": {"a": 5.687, "b": 5.943, "c": 6.334, "alpha": 92.02, "beta": 118.32, "gamma": 116.18}, "sites": [["Ba", "1a", 0, 0, 0], ["Ba", "1a", -0.0018, 0.5396, 0.4774], ["Pu", "1a", 0.4978, 0.2681, 0.7342], ["O", "1a", 0.0127, 0.5301, 0.0656], ["O", "1a", 0.0517, 0.0431, 0.4336], ["O", "1a", 0.389, 0.4239, 0.9203], ["O", "1a", 0.4324, 0.9849, 0.8879], ["O", "1a", 0.5706, 0.5535, 0.5867], ["O", "1a", 0.6288, 0.1273, 0.5682], ["H", "1a", 0.1906, 0.5666, 0.0557]], "relaxed_in": "r²SCAN+U (U = 1 eV on Pu)", "starting_structure": "a calculated one from the Alexandria database"}, "values": {"magnetic_order": "antiferromagnetic", "kind_of_order_is_decided_in_this_method": false, "net_moment_μB_per_formula_unit": 0.0, "site_moments_μB": {"Pu": [1.13, -1.13], "O2": [0.09, -0.09], "O3": [0.06, -0.06], "O4": [0.07, -0.07], "O5": [0.07, -0.07], "O6": [0.07, -0.07]}, "with_spin_orbit": {"sizes_of_spin_moments_μB": {"Pu": 1.05}}, "without_it_on_the_same_k_points": {"sizes_of_spin_moments_μB": {"Pu": 1.13}}, "list_of_orders": [{"order": "the ground state's order (spins opposed in all of the Pu–Pu pairs at 5.69 Å, all at 5.94 Å, none at 6.15 Å and all at 6.19 Å)", "energy_meV_per_magnetic_atom": -0.4}, {"order": "spins opposed in all of the Pu–Pu pairs at 5.69 Å, all at 5.94 Å, none at 6.15 Å and none at 6.19 Å", "energy_meV_per_magnetic_atom": -0.3}, {"order": "spins opposed in none of the Pu–Pu pairs at 5.69 Å, all at 5.94 Å, all at 6.15 Å and all at 6.19 Å", "energy_meV_per_magnetic_atom": -0.3}, {"order": "spins opposed in none of the Pu–Pu pairs at 5.69 Å, all at 5.94 Å, all at 6.15 Å and none at 6.19 Å", "energy_meV_per_magnetic_atom": -0.2}, {"order": "parallel spins", "energy_meV_per_magnetic_atom": 0}]}, "ground_state": {"method": "r²SCAN+U", "program": "dft", "energy_above_hull_meV_per_atom": 50}, "notes_on_the_results": {"notes": ["By their coarse meshes of k-points, the list's energies can be several meV off.", "The lowest orders that were compared lie within 1 meV per magnetic atom of each other, so in this method the crystal would order only below about 10 K, if at all, unless other pairs of spins couple more strongly.", "The magnetic order is undecided, since the lowest states are too close to rank with confidence. One of them has a net moment of 1.0 μB per formula unit, and the values are for another. Spins are opposed in all of the Pu–Pu pairs at 5.69 Å and in all at 5.94 Å. The spins form alternating (1 −1 0) layers, 4.7 Å apart.", "This is the lowest state found from nine collinear starts. The list's distances and energies, per Pu, are from rougher runs with fewer k-points, on the structure relaxed from parallel spins. With the full k-points, and relaxed only where that promised a gain, this state lies 0.3 meV per Pu below parallel spins. Relaxing this order promised next to no gain, so its structure is the one to which the parallel start relaxed. The gap depends on the order: in r²SCAN+U and on the same k-points, another state, with a net moment of 1.0 μB per formula unit, has a gap that is 0.09 eV narrower. The list leaves out further states, from −0.2 up.", "The electrons with a U may settle in several states, and this is the lowest that a search found in this cell."]}}